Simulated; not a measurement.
{"formula": "SrMgPtGa2", "space_group": "Imm2", "property": "optical response and colour of a metal", "method": {"name": "r²SCAN", "program": "dft", "known_error": "In our tests on 21 metals, its reflectance near 633 nm missed the measured one by 4 percentage points in the median, but by 19 to 28 in copper, TiN and AuAl₂, and in an earlier test by 38 in VN."}, "notes": ["The spectrum is that of independent particles, without local fields or spin–orbit coupling. The free electrons' damping isn't calculated, but taken as 0.1 eV. The transitions between bands are smeared by 0.1 eV, and their lifetimes, which would smooth peaks and dips, are left out.", "A reflectance is a flat surface's at normal incidence, and the colour is that of its mirror reflection in daylight. They and ε are means over polarisations. The film is free-standing and has that mean ε, and the sunlight is AM1.5G. The sphere is far smaller than the wavelength, and a value for a range is a mean over photon energy.", "The lowest plasmon is taken as the first energy at which ε₁ rises through zero with an ε₂ under 2, or under 5 if that zero is sharp. The strongest peak of energy loss can lie far higher. Over 8 eV ε₁ often grazes zero, so the plasmon can be many eV wide, and another zero could have counted. Its energy hasn't been tested against measurement."], "structure": {"cell": {"a": 4.378, "b": 4.397, "c": 11.096}, "sites": [["Sr", "2a", 0, 0, 0], ["Mg", "2b", 0, 0.5, 0.246], ["Pt", "2a", 0, 0, 0.6173], ["Ga", "2a", 0, 0, 0.3932], ["Ga", "2b", 0, 0.5, 0.7449]], "relaxed_in": "r²SCAN", "starting_structure": "a calculated one from the Alexandria database"}, "values": {"unscreened_plasma_energy_of_free_electrons_eV": 5.08, "least_unscreened_plasma_energy_over_polarisations_eV": 4.5, "polarisation_of_plasmon_and_onset": "along c", "lowest_plasmon_eV": 12.12, "interband_onset_eV": null, "reflectance_percent": {"450 nm": 53, "550 nm": 66, "633 nm": 63, "650 nm": 63}, "permittivity_at_633_nm": {"ε1": -7.6, "ε2": 20}, "interband_ε2": {"0.5 eV": 59, "0.75 eV": 32, "1 eV": 28, "1.25 eV": 27, "1.5 eV": 24, "2 eV": 19, "3 eV": 9.6, "5 eV": 4.7}, "plasmonic_quality_−ε1/ε2_at_633_nm": 0.39, "colour_CIELAB": {"L*": 84, "a*": -4, "b*": 9, "C*": 10}, "sunlight_absorbed_by_an_opaque_piece_percent": 36, "daylight_through_a_10_nm_film_percent": 27, "width_of_hyperbolic_range_eV": 0.0, "absorption_of_a_small_sphere_in_water_um2_per_um3": {"400 to 700 nm": 21, "700 to 1350 nm": 4.9}, "mean_interband_ε2_from_800_to_2500_nm": 32}, "ground_state": {"method": "r²SCAN", "program": "dft", "energy_above_hull_meV_per_atom": 53, "magnetic_order": "none"}, "notes_on_the_results": {"notes": ["The free electrons' plasma energy is 5.08 eV (4.5 along a, 5.1 along b and 5.6 along c). The plasmon is given for light polarised along c, where the crystal conducts best. With the transitions between bands, the lowest plasmon lies at 12.12 eV, where that polarisation's ε₁ rises through zero and ε₂, with the free electrons' part, is 0.72.", "For light polarised along c, the ε₂ of the transitions between bands is already over 1 at 0.3 eV, the lowest energy that is looked at, so no onset is given. A clear window, in which it stays under 1 just above the plasmon, is looked for only where the plasmon lies under 5 eV.", "At 633 nm, by axis, ε is −2.2 + 28i along a, −5.1 + 13i along b and −16 + 17i along c. Depending on the polarisation, it reflects 60% along a, 56% along b and 72% along c, a contrast of 16 points.", "The absorption of a small sphere of it in water has no strong, clear peak between 0.5 and 5 eV, but rises to 107 μm² per μm³ by 5 eV. The sphere's plasmon needs ε₁ near −3.5 and a small ε₂.", "From 0.99 eV to 1.90 eV, ε₁ is negative for one polarisation and positive for another. But to count as hyperbolic it has to be larger in size than ε₂ in both, and no such range is 0.05 eV wide. Within that stretch it comes nearest at 1.32 eV, where ε is 5.1 + 23i along a, −5.9 + 29i along b and −24 + 31i along c."]}, "run_times": {"this_property": ["r²SCAN single point with independent-particle optics (5 atoms, 576 k-points, 75 bands, k·p interpolation between the k-points): 89 s on 4 vCPUs (AMD EPYC)."]}}